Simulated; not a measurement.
{"formula": "Sr3YCr2O8", "space_group": "P1", "property": "magnetic ground state among collinear orders", "method": {"name": "r²SCAN+U (U = 1 eV on Cr)", "program": "dft", "known_error": "On oxides and halides with a U in our tests, it told rightly whether a magnet has a net moment or is an antiferromagnet in 158 of 184, missed measured ordered moments by 0.3 μB on average, and gave an order to 10 of 11 that really have none. Its competing phases and elements may have used one too. Put on one zero, their energies agreed within 0.13 meV per atom in nine of ten, but about one magnetic run in fifty ended in another state."}, "notes": ["The moments are spins alone, and a site's is that within a sphere whose radius is about 0.4 of its atom's shortest bond.", "A label such as Cr2 counts that element's sites, in the structure's order.", "In our tests on oxides, the gap in r²SCAN with a U missed measured ones by 0.5 eV on average, and was about as often too wide as too narrow.", "With a U, an order of the d orbitals can distort a crystal far more than it really does."], "caution": "Some of these results are doubtful; see the notes after them.", "structure": {"cell": {"a": 5.42, "b": 5.421, "c": 6.686, "alpha": 66.14, "beta": 89.57, "gamma": 88.84}, "sites": [["Sr", "1a", 0, 0, 0], ["Sr", "1a", 0.0037, 0.7144, 0.5752], ["Sr", "1a", 0.5031, 0.5035, 0.9953], ["Y", "1a", 0.476, 0.1929, 0.5604], ["Cr", "1a", 0.5024, 0.858, 0.285], ["Cr", "1a", 0.9996, 0.3604, 0.2843], ["O", "1a", 0.0506, 0.1868, 0.6073], ["O", "1a", 0.2512, 0.1206, 0.2735], ["O", "1a", 0.2572, 0.5997, 0.2906], ["O", "1a", 0.4859, 0.7374, 0.6054], ["O", "1a", 0.5169, 0.0322, 0.93], ["O", "1a", 0.7458, 0.5758, 0.3173], ["O", "1a", 0.7468, 0.1077, 0.3], ["O", "1a", 0.9875, 0.5191, 0.976]], "relaxed_in": "r²SCAN+U (U = 1 eV on Cr)", "starting_structure": "a guess, made by putting other elements into a known structure and scaling its cell"}, "values": {"magnetic_order": "antiferromagnetic", "kind_of_order_is_decided_in_this_method": false, "net_moment_μB_per_formula_unit": 0.0, "site_moments_μB": {"Cr2": [1.7, -1.7], "Cr1": [2.28, -2.28], "O6": [0.04, -0.04]}, "list_of_orders": [{"order": "spins opposed in all of the Cr–Cr pairs at 3.82 Å, all at 3.84 Å, none at 5.44 Å and half at 6.69 Å", "energy_meV_per_magnetic_atom": -30}, {"order": "the ground state's order (spins opposed in half of the Cr–Cr pairs at 3.82 Å, half at 3.84 Å, all at 5.44 Å and half at 6.69 Å)", "energy_meV_per_magnetic_atom": -29}, {"order": "spins opposed in none of the Cr–Cr pairs at 3.82 Å, all at 3.84 Å, all at 5.44 Å and 3/4 at 6.69 Å", "energy_meV_per_magnetic_atom": -21}, {"order": "spins opposed in none of the Cr–Cr pairs at 3.82 Å, all at 3.84 Å, all at 5.44 Å and 1/4 at 6.69 Å", "energy_meV_per_magnetic_atom": -21}, {"order": "parallel spins", "energy_meV_per_magnetic_atom": 0}]}, "ground_state": {"method": "r²SCAN+U", "program": "dft", "energy_above_hull_meV_per_atom": 15}, "notes_on_the_results": {"notes": ["By their coarse meshes of k-points, the list's energies can be several meV off.", "The crystal's relaxation began in space group Amm2 with 14 atoms in the primitive cell, and didn't keep that symmetry.", "The magnetic order is undecided, since the lowest states are too close to rank with confidence. One of them has a net moment of 1.0 μB per formula unit, and the values are for another. Spins are parallel out to 3.81 Å, and opposed in all of the Cr1–Cr2 pairs at 3.87 Å and in all of the Cr1–Cr1 pairs at 5.42 Å. The spins form alternating (110) layers, 3.7 Å apart. The pairs that O bridges at over 140° are Cr–O–Cr at 3.78 Å (167°) and 3.81 Å (176°), all parallel; and Cr–O–Cr at 3.87 Å (174 to 176°), all opposed.", "This is the lowest state found from 18 collinear starts. The list's distances and energies, per Cr, are from rougher runs with fewer k-points, on the structure to which parallel spins first relaxed. With the two compared states relaxed and with the full k-points, this state lies 37 meV per Cr below parallel spins. The order that is lowest in the list ends 0.8 meV per Cr above this one. The gap depends on the order: in r²SCAN+U and on the same k-points, another state, with a net moment of 1.0 μB per formula unit, has a gap that is 0.07 eV wider. The list leaves out further states, from −18.2 up.", "Parallel spins gain 19.8 meV per Cr by a distortion that changes the crystal's symmetry, to which an opposed order led, and the comparison allows for that.", "The electrons with a U may settle in several states, and this is the lowest that a search found in this cell. The orbitals with a U have less symmetry than the starting structure, and the atoms were free to follow."]}}